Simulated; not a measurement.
{"formula": "Y3AgIn", "space_group": "Cmcm", "property": "Bader charges", "method": {"name": "r²SCAN, with Bader's analysis of the density", "program": "our DFT code", "known_error": "In our tests on over 100 crystals, our DFT code's and VASP's mean charges of an element differed by 0.01 e in the median, and by about 0.3 e at most, in perchlorates, where our DFT code's match a calculation with all the electrons."}, "notes": ["Sites are numbered by element in the order of the structure's list, and are given only where an element's atoms differ by 0.05 e or more.", "A Bader charge is not an oxidation state: in a salt it's usually smaller, and in an alloy it also counts how the atoms share the space.", "Our own script averages the atoms' charges, and gives any maximum of the density on a bond between two like atoms of a non-metal or metalloid to those atoms.", "Electrons between the atoms, as in an electride, count as an atom's unless the density has a maximum there.", "The remaining notes are on the crystal's structure and ground state.", "r²SCAN can give a metal moments that are too large, or that the real one lacks, and can choose the wrong order."], "caution": "The crystal's structure or ground state is in some doubt; see the notes after the results.", "structure": {"cell": {"a": 5.309, "b": 19.225, "c": 5.304}, "sites": [["Y", "4c", 0, 0.061, 0.25], ["Y", "4c", 0, 0.2492, 0.25], ["Y", "4c", 0, 0.437, 0.25], ["Ag", "4c", 0, 0.6505, 0.25], ["In", "4c", 0, 0.8461, 0.25]], "relaxed_in": "r²SCAN", "starting_structure": "a calculated one from the Alexandria database"}, "values": {"mean_charges_e": {"Y": 1.23, "Ag": -1.53, "In": -1.9}, "charges_of_unlike_sites_e": {"Y1": 1.04, "Y2": 1.55, "Y3": 1.09}, "mean_basin_volumes_Å3": {"Y": 20.9, "Ag": 32.2, "In": 37.9}, "electrons_outside_the_atoms_per_formula_unit": 0.25}, "ground_state": {"method": "r²SCAN", "program": "our DFT code", "energy_above_hull_meV_per_atom": 42, "magnetic_order": "antiferromagnetic", "kind_of_order_is_decided_in_this_method": false}, "notes_on_the_results": {"notes": ["The density has maxima away from the nuclei, whose 0.25 electrons per formula unit belong to no atom.", "The remaining notes are on the crystal's structure and ground state.", "The magnetic order is undecided, since the lowest states are too close to rank with confidence."]}, "run_times": {"this_property": ["Our DFT code, r²SCAN single point with Bader charges (20 atoms, 168 k-points, spin-polarised): 59 s on 16 vCPUs (AMD EPYC)."]}}